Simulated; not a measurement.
{"subject": "Diffusion of one C adatom on monolayer WSe₂", "series": ["Adatoms on monolayer WSe₂, in which the adatom changes", "C adatoms on free-standing monolayers, in which the monolayer changes"], "substrate": "The cell has W₁₆Se₃₂ and one adatom, in 13.20 × 13.20 Å at 60°, and is 18.8 Å high. The sheet is free-standing, with no atom held, and its unstrained r²SCAN+rVV10 lattice constant is 3.299 Å. The clean slab was relaxed in each semilocal method, also from one random shake, which found nothing lower by over 0.02 eV.", "method": {"r²SCAN+rVV10": "Plane-wave PAW in the DFT code, with a cutoff of 450 eV (the middle of a smooth one), 2 × 2 k-points centred on Γ, Gaussian smearing of 0.01 eV extrapolated to zero, and a dipole correction. Spin is collinear, with a free moment. Each site and saddle is converged to 0.03 eV/Å on DFT's own forces, and each saddle's DFT curvature along its path is negative or nearly zero, unless a doubt says otherwise. Forces had an SCF tolerance of 1e-6 eV an atom, which is looser than the default. Each energy had the default, and the program's search for lower electronic states.", "rev-vdW-DF2": "Converged in the same way at its own lattice constant (+0.2%), with a cutoff of 420 eV. Its points began at r²SCAN+rVV10's, and it had no search of its own for other sites or paths.", "PBEsol": "Converged in the same way at its own lattice constant (-0.9%), with a cutoff of 420 eV. Its points began at r²SCAN+rVV10's, and it had no search of its own for other sites or paths.", "HSE06+D3(BJ)": "Single points on r²SCAN+rVV10's structures, at 420 eV, with the search for lower electronic states. D3 has its published weights, under which its coefficients can jump along a path, so the barriers are HSE06's without it. Only each route's highest saddle was repeated.", "search": "The learned potential PET-MAD-S v1.6.0, corrected to this case's 36 r²SCAN+rVV10 points, proposed the structures. From 6 unlike places it found 3 sites and traced 2 paths between sites. Exchange with the surface's atoms isn't covered. Every energy here is DFT's, but which sites a saddle joins, and the stability of each point in other directions, rest on that corrected potential.", "left_out": "The energies have no zero-point or thermal part, and no spin–orbit coupling. The cell is neutral, and the surface has no defects but those named."}, "known_errors": ["Against 87 measured barriers on flat faces, mostly of metals, r²SCAN+rVV10's median error is 26% (0.08 eV), more often too high than too low, which misses our mark of 20%. Between cases that share an adatom or a substrate and differ by over 0.1 eV, it has the right order in 169 of 186 pairs, with a mean error of 47% of the mean difference. The measurements have errors too, and those of different laboratories sometimes differ severalfold. Only 9 of them aren't on metals (Ge(001), Si(001), TiO2(110), graphene), and there the median error is 31% (0.09 eV), or 26% in PBEsol.", "Against 26 measured adsorption energies of metal atoms, nearly all on metals, r²SCAN+rVV10's median error is 26% (0.53 eV; always guessing the measured median gives 15%), and it binds too strongly in 21. That misses our mark of 10%.", "A harder search from other starts, begun on another potential, was made for 10 random cases of this sort. It changed 1 of 8 barriers by over 0.03 eV (+0.03 eV), and 1 more had a value in only one of the searches. Rearranged structures are only met by chance, and it met one over 0.1 eV below the usual search's lowest in none of those cases. In one its lowest site was 0.4 eV (15%) higher.", "In 5 random cases on sheets, a wider cell changed barriers by a mean of 0.01 eV (2% of their mean size) and at most 0.02 eV, and adsorption energies by a mean of 0.03 eV (1% of their mean size) and at most 0.08 eV. In 1 case the larger cell gave no barrier."], "meanings": "An adsorption energy is from the clean slab and the free atom, and is negative where the atom binds. A barrier for hopping is the highest saddle on the lowest route that was found from the adatom's lowest site to a copy of it, less that site's energy. A structure counts as rearranged, and not as a site, if an atom of the slab has left its place, or if the adatom lies over 2 Å below where it would touch the slab from above (by covalent radii).", "doubts": ["Some of these results are doubtful; see the notes after them."], "energies_eV": {"barrier for hopping, in the easiest direction": {"r²SCAN+rVV10": 2.75, "rev-vdW-DF2": 2.603, "PBEsol": 2.541, "HSE06": 2.922}, "adsorption energy": {"r²SCAN+rVV10": -3.949, "rev-vdW-DF2": -4.31, "PBEsol": -4.689, "HSE06+D3(BJ)": -4.1}, "adsorption energy in the rearranged structure": {"r²SCAN+rVV10": -4.588}}, "agreement_between_methods": ["The barrier for hopping spans 0.381 eV among these 4 methods, or 14% of their mean size.", "The adsorption energy spans 0.740 eV among these 4 methods, or 17% of their mean size.", "They agree on the sign of each energy that more than one of them gives."], "routes_in_r²SCAN+rVV10": {"barrier for hopping, in the easiest direction": "Routes of this height span the whole plane. On the corrected potential one of them has 2 moves, of 2.5 and 2.5 Å, and advances by (1.6, -2.9) Å."}, "sites_and_saddles_in_r²SCAN+rVV10": {"lowest site": {"place": "a hexagon's centre", "nearest_neighbours_A": "3 W at 2.07", "height_over_the_clean_slab's_outermost_atom_A": -1.66, "most_displaced_atom_of_the_slab": "W, by 0.16 Å", "adatom's_Bader_charge_e": -0.85, "adatom's_Hirshfeld_moment_muB": 0.0, "highest_filled_and_lowest_empty_level_at_the_sampled_k_points_from_the_vacuum_eV": {"r²SCAN+rVV10": [-5.27, -3.52], "HSE06+D3(BJ)": [-5.49, -3.28]}, "atoms_around_the_adatom_A": "C 0.00 0.00 0.00; W -1.79 1.04 0.00; W 0.00 -2.07 0.00; W 1.79 1.03 0.00; Se -1.69 -0.98 1.66; Se -1.69 -0.98 -1.66; Se 0.00 1.96 1.66; Se 0.00 1.96 -1.66; Se 1.70 -0.98 -1.66; Se 1.70 -0.98 1.66; W -3.33 -1.92 0.00; W 0.00 3.85 0.00; W 3.34 -1.93 0.00"}, "saddle of the hop": {"energy_over_the_lowest_site_eV": 2.75, "place": "0.5 Å from the site above W", "nearest_neighbours_A": "1 Se at 1.87, 1 Se at 1.92, 1 W at 1.99", "height_over_the_clean_slab's_outermost_atom_A": -0.12, "most_displaced_atom_of_the_slab": "Se, by 0.53 Å", "adatom's_Bader_charge_e": -0.81, "adatom's_Hirshfeld_moment_muB": 0.0, "highest_filled_and_lowest_empty_level_at_the_sampled_k_points_from_the_vacuum_eV": {"r²SCAN+rVV10": [-4.46, -3.87], "HSE06+D3(BJ)": [-4.56, -3.65]}, "adatom's_rough_share_of_the_motion_along_the_path": 0.77, "atoms_around_the_adatom_A": "C 0.00 0.00 0.00; Se 1.36 1.13 0.62; Se -0.44 -1.83 0.40; W -0.39 0.28 -1.93; Se -2.06 1.08 -0.01; W 2.64 0.25 -1.54; W 1.16 -2.70 -1.52; Se 2.84 -1.73 0.11; W 1.17 2.83 -1.53; W -2.09 -2.67 -1.53; Se -0.46 -1.80 -3.27; Se 1.26 1.19 -3.48; Se -0.46 3.94 0.09; W -2.11 3.02 -1.62; W -3.78 0.14 -1.60; Se -3.77 -1.73 0.11"}, "other site 1": {"energy_over_the_lowest_site_eV": 2.397, "place": "the site above W", "nearest_neighbours_A": "3 Se at 1.95, 1 W at 2.06", "height_over_the_clean_slab's_outermost_atom_A": -0.08, "most_displaced_atom_of_the_slab": "W, by 0.48 Å", "adatom's_Bader_charge_e": -0.85, "adatom's_Hirshfeld_moment_muB": 0.03, "cell's_moment_muB": 2.0, "highest_filled_and_lowest_empty_level_at_the_sampled_k_points_from_the_vacuum_eV": {"r²SCAN+rVV10": [-4.47, -3.7]}, "atoms_around_the_adatom_A": "C 0.00 0.00 0.00; Se 0.00 -1.93 0.26; Se -1.67 0.96 0.26; Se 1.67 0.96 0.26; W 0.00 0.00 -2.06; W 1.63 -2.84 -1.59; W -1.63 -2.84 -1.59; W 3.27 0.01 -1.59; W 1.64 2.83 -1.59; W -3.27 0.01 -1.59; W -1.64 2.83 -1.59; Se 3.29 -1.90 0.08; Se -3.29 -1.90 0.08; Se 0.00 3.80 0.08; Se 0.00 -2.04 -3.40; Se 1.77 1.02 -3.40; Se -1.77 1.02 -3.40"}, "rearranged structure": {"energy_over_the_lowest_site_eV": -0.639, "place": "beneath the surface", "nearest_neighbours_A": "1 Se at 1.84, 2 W at 2.09, 1 W at 2.19", "height_over_the_clean_slab's_outermost_atom_A": -0.65, "most_displaced_atom_of_the_slab": "Se, by 1.16 Å, with its neighbours 1 C at 1.84, 1 W at 2.79 Å", "adatom's_Bader_charge_e": -1.12, "adatom's_Hirshfeld_moment_muB": 0.0, "highest_filled_and_lowest_empty_level_at_the_sampled_k_points_from_the_vacuum_eV": {"r²SCAN+rVV10": [-5.13, -4.3]}, "atoms_around_the_adatom_A": "C 0.00 0.00 0.00; Se 0.71 -0.41 1.65; W 0.16 1.76 -1.11; W -1.45 -1.02 -1.11; W 1.73 -1.00 -0.88; Se 0.22 -0.13 -2.79; Se -3.07 -0.10 0.59; Se -1.45 2.71 0.59; Se -1.46 -2.90 0.61; Se 1.78 2.72 0.61; Se 1.84 -3.05 0.66; Se 3.57 -0.07 0.66; W -3.12 1.80 -1.07; W 0.17 -3.93 -1.01; W 3.49 1.82 -1.01; Se -3.13 -0.10 -2.75; Se -1.48 2.76 -2.75"}}, "clean_surface": {"band_edges_on_a_Γ_centred_3x3_mesh_from_the_vacuum_eV": {"r²SCAN+rVV10": [-5.35, -3.64], "HSE06+D3(BJ)": [-5.48, -3.44]}, "the_same_at_the_k_points_of_the_adatom's_runs,_which_can_miss_the_edges": {"r²SCAN+rVV10": [-5.51, -3.41], "HSE06+D3(BJ)": [-5.66, -3.18]}}, "free_atom": {"moment_muB": {"r²SCAN+rVV10": 2.0, "rev-vdW-DF2": 2.0, "PBEsol": 2.0, "HSE06+D3(BJ)": 2.0}}, "notes_on_the_results": {"doubts": ["The search met a structure in which the atom has gone beneath the surface, or displaced or reacted with its atoms, and which is 0.64 eV lower in r²SCAN+rVV10. So any barriers are those of a metastable adatom, and the barrier to that structure, which wasn't calculated, may be lower.", "In r²SCAN+rVV10 a path between sites that is lower than the hop leads down into a rearranged structure, on the corrected potential. It wasn't counted as a hop, so the atom may well sink or react before it hops, and no rates are given."]}, "run_times": ["r²SCAN+rVV10 scan of a sheet's lattice constant in the DFT code (3 atoms): 15 s on 8 vCPUs (AMD EPYC).", "r²SCAN+rVV10 relaxation of a clean slab (48 atoms): 190 s on 16 vCPUs (AMD EPYC).", "search for sites and paths on the learned potential PET-MAD-S v1.6.0 (49 atoms): 107 s on 8 vCPUs (Intel Xeon).", "r²SCAN+rVV10 single points that steer the search in the DFT code, 3 runs (49 atoms): 164 to 394 s each on 16 vCPUs (Intel Xeon, Intel Xeon 6975P-C).", "search for sites and paths on the learned potential PET-MAD-S v1.6.0, corrected to the DFT points so far, 3 runs (49 atoms): 131 to 302 s each on 8 vCPUs (AMD EPYC, Intel Xeon).", "r²SCAN+rVV10 points that settle a minimum, and its search for lower states, in the DFT code, 3 runs (49 atoms): 673 to 902 s each on 16 vCPUs (AMD EPYC, Intel Xeon).", "r²SCAN+rVV10 points that settle a saddle, and its search for lower states, in the DFT code (49 atoms): 1,417 s on 16 vCPUs (Intel Xeon).", "r²SCAN+rVV10 single point of a clean slab, with the search for lower states, in the DFT code (48 atoms): 168 s on 16 vCPUs (AMD EPYC).", "r²SCAN+rVV10 states of a free atom in the DFT code (1 atoms): 32 s on 8 vCPUs (AMD EPYC).", "r²SCAN+rVV10 single point of a clean slab, for its band edges, in the DFT code (48 atoms): 8 s on one H200.", "r²SCAN+rVV10 single points for the adatom's vibrations in the DFT code, 2 runs (49 atoms): 96 to 201 s each on 16 vCPUs (AMD EPYC).", "rev-vdW-DF2 scan of a sheet's lattice constant in the DFT code (3 atoms): 22 s on 8 vCPUs (AMD EPYC).", "rev-vdW-DF2 relaxation of a clean slab, 2 runs (48 atoms): 28 to 226 s each on 16 vCPUs (Intel Xeon).", "rev-vdW-DF2 single point of a clean slab, with the search for lower states, in the DFT code (48 atoms): 161 s on 16 vCPUs (Intel Xeon).", "rev-vdW-DF2 states of a free atom in the DFT code (1 atoms): 68 s on 8 vCPUs (AMD EPYC).", "rev-vdW-DF2 points that settle a minimum, and its search for lower states, in the DFT code (49 atoms): 362 s on 16 vCPUs (Intel Xeon).", "rev-vdW-DF2 points that settle a saddle, and its search for lower states, in the DFT code (49 atoms): 298 s on 16 vCPUs (AMD EPYC).", "PBEsol scan of a sheet's lattice constant in the DFT code (3 atoms): 18 s on 8 vCPUs (AMD EPYC).", "PBEsol relaxation of a clean slab, 2 runs (48 atoms): 20 to 72 s each on 16 vCPUs (AMD EPYC, Intel Xeon).", "PBEsol single point of a clean slab, with the search for lower states, in the DFT code (48 atoms): 121 s on 16 vCPUs (Intel Xeon).", "PBEsol states of a free atom in the DFT code (1 atoms): 39 s on 8 vCPUs (AMD EPYC).", "PBEsol points that settle a minimum, and its search for lower states, in the DFT code (49 atoms): 352 s on 16 vCPUs (Intel Xeon).", "PBEsol points that settle a saddle, and its search for lower states, in the DFT code (49 atoms): 758 s on 16 vCPUs (Intel Xeon).", "HSE06+D3(BJ) single point of a clean slab, with the search for lower states, in the DFT code (48 atoms): 1,375 s on 32 vCPUs (AMD EPYC 9755).", "HSE06+D3(BJ) states of a free atom in the DFT code (1 atoms): 35 s on 8 vCPUs (AMD EPYC 9755).", "HSE06+D3(BJ) single point of a clean slab, for its band edges, in the DFT code (48 atoms): 103 s on 32 vCPUs (AMD EPYC 9755).", "HSE06+D3(BJ) single points, with the search for lower states, in the DFT code (49 atoms): 78 s on one H100."]}